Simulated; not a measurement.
{"formula": "Cd3SiO5", "space_group": "P4/nmm", "property": "point defect", "of": {"defect": "O vacancy", "site": ["O", "2c", 0.25, 0.25, 0.8938]}, "method": {"name": "r²SCAN supercell at one k-point, searched from several starting structures in PBEsol, relaxed in VASP, given its energies by single points in our DFT code, corrected for its size, and set against HSE06's band edges", "program": "VASP 6.6.1 for the supercells' structures, with our DFT code for their energies, our DFT code for the band edges and the permittivity, and pydefect 0.10.1 for the correction", "known_error": "Seven anion vacancies' levels were 0.6 eV from measured ones on average; formation energies were 0.5 eV off for Schottky and Frenkel pairs, nearly all in halides, and a like calculation of neutral oxygen vacancies was 0.8 eV off. All those tests but the oxygen vacancies' had VASP's energies for the supercells, and not our DFT code's. The cells weren't relaxed again in our DFT code, which would usually change the energies only slightly. A capture's relaxation and emission peak are more sensitive to that."}, "notes": ["The remaining notes are on the crystal's structure and ground state.", "The gap of an oxide of Zn, Cd, In or tetravalent Sn in r²SCAN is often half the real one."], "caution": "Some of these results are doubtful; see the notes after them.", "values": {"host_band_gap_eV": 2.52, "stable_charges": [2, 0], "further_charges_may_be_stable": true, "transition_levels": [{"charges": "+2/0", "above_valence_band_eV": 2.04, "below_conduction_band_eV": 0.48}], "formation_energy_with_fermi_level_at_valence_band_top_eV": {"+2": -3.71, "+1": -1.68, "0": 0.36}, "formation_energy_with_fermi_level_in_mid_gap_eV": -1.2, "growth_for_these_energies": {"favours_the_defect": "most", "chemical_potentials_from_elements_at_0_K_eV": {"O": -2.51}, "in_equilibrium_with": ["elemental Cd", "solid CdO from the Materials Project"]}, "opposite_growth": {"chemical_potentials_from_elements_at_0_K_eV": {"O": -1.1}, "in_equilibrium_with": ["O₂ gas at 1000 K and 1 bar"], "adds_to_formation_energy_eV": 1.41}}, "structure": {"origin_choice": 2, "cell": {"a": 6.827, "c": 4.997}, "sites": [["Cd", "2c", 0.25, 0.25, 0.4647], ["Cd", "4d", 0, 0, 0], ["Si", "2b", 0.75, 0.25, 0.5], ["O", "2c", 0.25, 0.25, 0.8938], ["O", "8i", 0.25, 0.5607, 0.3008]], "relaxed_in": "r²SCAN", "starting_structure": "a calculated one from the Materials Project"}, "ground_state": {"method": "r²SCAN", "program": "our DFT code", "energy_above_hull_meV_per_atom": 1, "magnetic_order": "none"}, "notes_on_the_results": {"notes": ["Charges from +2 to 0 were calculated, in a supercell of 72 atoms whose images lie 10.0 Å apart. There, at one mean-value k-point, away from Γ, VASP relaxed eight defect structures with PBEsol, and then, with r²SCAN, the best at each charge that the defect held. A relaxation stops, often at its first step in the second functional, once it is predicted to gain under 4 meV more in the first or 8 meV in the second, and that gain is counted. One that runs out of steps may have up to 50 meV left. The size correction (after Kumagai and Oba) uses a static permittivity of 9.4 to 19.2 by axis. Of two sites it is on the one that is lowest at a charge of +2, by 2.02 eV in PBEsol. Its other charges were started only there, and on another site its levels may differ.", "Aligned by the mean electrostatic potential, HSE06's valence-band top lies 0.70 eV below r²SCAN's, and its conduction-band bottom 0.27 eV above r²SCAN's, whose gap is 1.54 eV with the supercell's settings. Unless it is said below, a deep level stays put while those edges move, so its depth changes by that edge's shift.", "The formation energies and levels are from single points in our DFT code with r²SCAN, at the same k-point, on the structures that VASP relaxed: the perfect cell's and the defect's at charges of +2, +1 and 0. The elements' energies are our DFT code's too, as the chemical potentials are. The structures, the spins, the orbitals that decide which states count and the relaxation that follows a capture are VASP's. So are r²SCAN's own gap and band edges above, and the energy by which the perfect crystal traps a carrier, which therefore compares only roughly with the energies here.", "The level (+2/0) takes more than one electron at once, but there the charge +1 lies 0.00 eV higher, so near that a negative U isn't shown.", "At a charge of +2, its 5 nearest Cd (at first 2.14 to 2.47 Å away) move about 0.35 Å outwards. At a charge of 0, its 5 nearest Cd (at first 2.14 to 2.47 Å away) move by up to 0.1 Å outwards and 0.5 Å inwards.", "No figures are given for its capture of a hole at a charge of 0, since the runs don't settle how much energy the atoms then give to phonons.", "No run was made at a negative charge, since the search stops where PBEsol shows no level of the defect's own for more electrons, so such a state isn't ruled out.", "O₂ is taken as no richer than at 1000 K and 1 bar, and all else is at 0 K. With the Fermi level less than 1.86 eV above the valence-band top its energy is below zero, so it would form until it had pushed the Fermi level back.", "HSE06 often makes so wide a gap too narrow, by a few tenths of an eV or, in the widest, by over 2 eV, so levels may lie further from one edge or both than is given, and one just inside the true gap may be missed. The edges' error also passes into the formation energies of charged states, and of those with a shallow or localised carrier."]}, "run_times": {"this_property": ["Our DFT code, r²SCAN single point (18 atoms, 48 k-points): 8 s on 4 vCPUs (Intel Xeon 6975P-C).", "Our DFT code, HSE06 single point with band energies (18 atoms, 54 k-points, bands at 1 k-point): 34 s on 16 vCPUs (AMD EPYC).", "Our DFT code, r²SCAN single point with band energies (18 atoms, 108 k-points, bands at 4 k-points): 18 s on 4 vCPUs (AMD EPYC).", "Our DFT code, r²SCAN DFPT Γ-point phonons, permittivity and Born charges with their ground state (18 atoms, 72 k-points, further k-points of its own for the field's response): 83 s on 16 vCPUs (AMD EPYC).", "pydefect, finite-size charge corrections, 11 runs: 2 to 8 s each on 4 vCPUs, summing to 45 s.", "Our DFT code, r²SCAN single point, 4 runs (1 k-point): from 21 s (71 atoms) to 51 s (71 atoms, spin-polarised, charged cell) on 4 vCPUs (Intel Xeon), summing to 2.1 min.", "Its runs, timed or not, include those on the perfect crystal, and any on an element, but not those behind its hull of competing phases."]}}